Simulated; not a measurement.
{"layers_of": "NH2", "formula": "H2N", "series": "Only the coverage changes.", "face": "Mo₃Si(110)", "about": "Part of a network of reactions for the thermal atomic layer deposition of Mo3Si on itself. The slab was cut from the crystal at rev-vdW-DF2's lattice (a = 4.891 Å), and is 6.7 Å thick, with its lowest 44% of atoms held and Si outermost. In rev-vdW-DF2 it had the lowest surface energy of 15 endings of 5 low-index faces that aren't polar, each in its smallest cell, at chemical potentials midway between those of the film's equilibria with its two neighbouring solids. In rev-vdW-DF2's tests of this slab with Cl, CO and an adatom, a finer k-mesh than the energies' moved an energy of adsorption by up to 0.008 eV (0.5%), a wider cell (where the site was the same) by 0.005 eV (0.3%), and more held layers by 0.05 eV (3.1%), where the percentages are of those energies' mean size.", "method": "Plane-wave PAW DFT in our DFT code. rev-vdW-DF2 made the structures and vibrations, from starts that learned potentials proposed, and r²SCAN+rVV10, optB88-vdW and RPBE are single points on those structures. optB88-vdW is close kin to rev-vdW-DF2, so their agreement shows little. RPBE has no dispersion, so it binds large fragments too weakly, to the slab and to each other. A star marks what is adsorbed. Energies are electronic, with no zero-point energy unless they say so. PET-MAD ran with D3 dispersion. The slab is Mo48Si24, with its lowest 32 atoms held, in a cell of 1.35 nm² by 22.5 Å, with a dipole correction. Its k-mesh is 2×2 shifted for structures and 3×3 shifted for energies, which are extrapolated from a Gaussian smearing of 0.2 eV. Each energy had a search for lower electronic states. rev-vdW-DF2's also tested for a magnet, and the other methods have spin only where it found one. Each layer is the lowest that was found with every copy whole and touching the slab, and with no atom of the slab over about 1.8 Å from its site. It has to repeat with the cell, so an order that doesn't fit is missed. Copies may not come within bonding distance, of about 1.25 single bonds, except by metal, Si or B atoms, or as bare P. Nothing here tests a layer against breaking up, or against a compound of the film.", "known_errors": ["Against 9 binding energies of H, O and small molecules on Ru, Rh and Ir, derived from measurements, the mean absolute error was 0.33 eV (29% of the mean size) in rev-vdW-DF2, 0.49 (43%) in r²SCAN+rVV10, 0.33 (29%) in optB88-vdW and 0.29 (25%) in RPBE. In rev-vdW-DF2, all of them were too strong. RPBE's error is mostly that of NH₃ and two alkanes, which it binds too weakly or not at all. In rev-vdW-DF2, 7 differences between them of over 0.2 eV (0.61 on average) were 25% off, and 100% had the right sign. So rev-vdW-DF2 missed our pass mark (0.2 eV and 25%, with differences under 50% off and 85% right in sign). Trends between faces are barely tested. No measured case had a halogen, a precursor or a large ligand, or was on Mo or a compound.", "Against the 7 densest layers seen in vacuum on Ru and Rh, the mean absolute error was 0.10 of a layer (17% of the mean size) in rev-vdW-DF2, 0.14 (23%) in r²SCAN+rVV10, 0.10 (17%) in optB88-vdW and 0.08 (14%) in RPBE. Ours end where one more molecule binds by under 30 kT, partly at assumed temperatures, and Cl's and Br's were 56% and 31% too dense in rev-vdW-DF2, though slow sticking may limit the measured ones. Against 2 measured falls of binding with coverage on Ru, the mean absolute error was 0.18 eV (41% of the mean size) in rev-vdW-DF2, 0.15 (34%) in r²SCAN+rVV10, 0.18 (40%) in optB88-vdW and 0.07 (16%) in RPBE. So rev-vdW-DF2 met our pass mark (20% in the layers, and 0.2 eV and 50% in the falls). No measured case was of a large ligand, or on Mo or a compound.", "For 42 random fragments and faces, a search twice as long from another seed differed by 0.010 eV a copy on average over 216 counts (4% of their mean change with coverage), and 0.24 at worst, where no atom of the slab had moved by over 0.8 Å. Where one had, it was 0.037 eV a copy on average over 69 counts (11% of their mean change with coverage), and 0.23 at worst.", "In 54 random cases with no spin in the narrower cells, VASP's r²SCAN+rVV10 gave the changes in a copy's mean energy with coverage within 0.011 eV of this program's on average (2.4% of their mean size), and 0.05 eV at worst."], "search": "At each count the learned potential PET-MAD began 80 to 128 relaxations, of ordered and random arrangements and of changes to the lowest. Another learned potential also ranked the lowest, with short anneals. DFT relaxed up to 6 of each count, and a lower one may exist.", "reaction": "NH3(g) → NH2* + 0.5 H2(g)", "how_to_read": "A further copy's energy is the mean for those added since the row before. Structures have z from the clean slab's highest atom. Distances between copies leave out H. Only the last listed copy vibrates, with everything else still, and it needn't be a typical one.", "clean_face_in_rev-vdW-DF2": {"sides_Å": [[11.98, 0.0], [-3.99, 11.3]], "repeats_of_its_smallest_cell": 4, "work_function_eV": 4.7, "highest_atoms_Å": "Mo 9.42 0.62 -2.37; Mo 5.43 3.44 -2.37; Mo -2.56 9.09 -2.37; Mo 1.44 6.27 -2.37; Mo 6.55 0.79 -2.37; Mo 2.56 3.61 -2.37; Mo 6.55 9.26 -2.37; Mo -1.44 6.44 -2.37; Mo 3.99 7.77 -1.53; Mo 0.00 10.59 -1.53; Mo 7.99 4.94 -1.53; Mo 0.00 2.12 -1.53; Mo 2.00 9.18 -1.52; Mo 2.00 0.71 -1.53; Mo 5.99 6.35 -1.53; Mo 9.98 3.53 -1.53; Mo 4.45 10.52 -0.58; Mo 4.45 2.05 -0.58; Mo 8.44 7.70 -0.58; Mo 0.45 4.88 -0.58; Mo 7.53 2.18 -0.58; Mo 3.54 5.01 -0.58; Mo 7.53 10.66 -0.58; Mo -0.45 7.83 -0.58; Si 6.04 0.06 0.00; Si 2.04 2.89 0.00; Si 6.04 8.54 0.00; Si -1.95 5.71 0.00; Si 1.95 7.00 0.00; Si -2.04 9.82 0.00; Si 5.94 4.17 0.00; Si 9.94 1.35 0.00"}, "layers": [{"copies": 1, "per_nm²": 0.7, "each_further_copy_eV": {"rev-vdW-DF2": -0.87, "r²SCAN+rVV10": -0.9, "optB88-vdW": -0.88, "RPBE": -0.39, "range": "0.51 eV, 67% of their mean size (0.03 eV without RPBE)", "signs": "agree"}, "in_rev-vdW-DF2": {"copies_by_their_bonds": {"N to 1 Mo and 1 Si": 1}, "bonds_to_the_slab_Å": {"N–Mo": "2.31", "N–Si": "1.82"}, "mean_bader_charge_e": -0.69, "work_function_eV": 4.38, "largest_move_of_a_slab_atom_Å": 0.1, "the_last_copy's_wavenumbers_cm-1": "173 268 533 622 737 806 1493 3339 3438", "structure_Å": "N 8.89 2.06 1.31; H 8.54 1.44 2.04; H 9.15 2.98 1.70"}}, {"copies": 4, "per_nm²": 3.0, "each_further_copy_eV": {"rev-vdW-DF2": -0.85, "r²SCAN+rVV10": -0.88, "optB88-vdW": -0.86, "RPBE": -0.37, "range": "0.51 eV, 69% of their mean size (0.03 eV without RPBE)", "signs": "agree"}, "mean_of_all_copies_eV": {"rev-vdW-DF2": -0.85, "r²SCAN+rVV10": -0.88, "optB88-vdW": -0.86, "RPBE": -0.37}, "in_rev-vdW-DF2": {"copies_by_their_bonds": {"N to 1 Mo and 1 Si": 4}, "bonds_to_the_slab_Å": {"N–Mo": "2.32", "N–Si": "1.83"}, "to_the_nearest_other_copy_Å": "4.89", "mean_bader_charge_e": -0.7, "work_function_eV": 3.51, "largest_move_of_a_slab_atom_Å": 0.1, "the_last_copy's_wavenumbers_cm-1": "169 270 528 623 720 803 1488 3335 3436", "structure_Å": "N 0.89 7.71 1.33; H 1.14 8.62 1.72; H 0.55 7.08 2.06; N 8.88 2.06 1.33; H 9.13 2.98 1.72; H 8.53 1.43 2.06; N -3.10 10.54 1.33; H -3.44 9.91 2.06; H -2.84 11.45 1.71; N 4.89 4.89 1.33; H 4.55 4.26 2.06; H 5.14 5.80 1.71"}}, {"copies": 6, "per_nm²": 4.4, "each_further_copy_eV": {"rev-vdW-DF2": -0.62, "r²SCAN+rVV10": -0.65, "optB88-vdW": -0.65, "RPBE": -0.13, "range": "0.52 eV, 101% of their mean size (0.03 eV without RPBE)", "signs": "agree"}, "mean_of_all_copies_eV": {"rev-vdW-DF2": -0.78, "r²SCAN+rVV10": -0.81, "optB88-vdW": -0.79, "RPBE": -0.29}, "in_rev-vdW-DF2": {"copies_by_their_bonds": {"N to 1 Mo and 1 Si": 6}, "bonds_to_the_slab_Å": {"N–Mo": "2.31 to 2.34", "N–Si": "1.83 to 1.84"}, "to_the_nearest_other_copy_Å": "4.01 to 4.46", "mean_bader_charge_e": -0.72, "work_function_eV": 3.04, "largest_move_of_a_slab_atom_Å": 0.14, "the_last_copy's_wavenumbers_cm-1": "163 265 503 608 698 794 1475 3317 3425", "structure_Å": "N 0.92 7.75 1.32; H 1.16 8.69 1.67; H 0.58 7.15 2.07; N 8.87 2.01 1.33; H 9.14 2.90 1.75; H 8.50 1.38 2.04; N -3.07 10.56 1.31; H -3.43 9.97 2.06; H -2.79 11.48 1.67; N 4.87 4.84 1.34; H 4.52 4.20 2.05; H 5.10 5.75 1.75; N 9.03 6.46 1.31; H 9.49 7.00 2.04; H 8.26 5.90 1.70; N 5.01 9.30 1.31; H 5.47 9.85 2.03; H 4.24 8.75 1.70"}}, {"copies": 8, "per_nm²": 5.9, "each_further_copy_eV": {"rev-vdW-DF2": -0.58, "r²SCAN+rVV10": -0.6, "optB88-vdW": -0.61, "RPBE": -0.09, "range": "0.52 eV, 111% of their mean size (0.03 eV without RPBE)", "signs": "agree"}, "mean_of_all_copies_eV": {"rev-vdW-DF2": -0.73, "r²SCAN+rVV10": -0.75, "optB88-vdW": -0.74, "RPBE": -0.24}, "in_rev-vdW-DF2": {"copies_by_their_bonds": {"N to 1 Mo and 1 Si": 8}, "bonds_to_the_slab_Å": {"N–Mo": "2.33", "N–Si": "1.84"}, "to_the_nearest_other_copy_Å": "4.06", "mean_bader_charge_e": -0.74, "work_function_eV": 2.61, "largest_move_of_a_slab_atom_Å": 0.12, "the_last_copy's_wavenumbers_cm-1": "161 261 504 603 683 790 1474 3320 3427", "structure_Å": "N 5.02 9.29 1.32; H 5.48 9.84 2.05; H 4.25 8.74 1.71; N 9.02 6.47 1.32; H 9.48 7.02 2.05; H 8.24 5.92 1.71; N 1.03 3.64 1.32; H 1.49 4.19 2.05; H 0.25 3.09 1.71; N 8.89 2.05 1.32; H 8.52 1.44 2.05; H 9.15 2.97 1.71; N 0.90 7.70 1.32; H 0.54 7.08 2.05; H 1.16 8.61 1.71; N 4.90 4.88 1.32; H 4.53 4.26 2.05; H 5.16 5.79 1.71; N -3.09 10.52 1.32; H -2.83 11.44 1.71; H -3.46 9.91 2.05; N 5.02 0.82 1.32; H 5.48 1.37 2.05; H 4.25 0.27 1.71"}}, {"copies": 12, "per_nm²": 8.9, "each_further_copy_eV": {"rev-vdW-DF2": -0.25, "r²SCAN+rVV10": -0.28, "optB88-vdW": -0.33, "RPBE": 0.25, "range": "0.58 eV, 209% of their mean size (0.08 eV without RPBE)", "signs": "differ, but only by RPBE's"}, "mean_of_all_copies_eV": {"rev-vdW-DF2": -0.57, "r²SCAN+rVV10": -0.6, "optB88-vdW": -0.6, "RPBE": -0.08}, "in_rev-vdW-DF2": {"copies_by_their_bonds": {"N to 1 Mo and 1 Si": 8, "N to 1 Si": 4}, "bonds_to_the_slab_Å": {"N–Mo": "2.28 to 2.29", "N–Si": "1.82 to 1.86"}, "to_the_nearest_other_copy_Å": "2.89 to 3.08", "mean_bader_charge_e": -0.75, "work_function_eV": 2.66, "largest_move_of_a_slab_atom_Å": 0.25, "the_last_copy_is_bonded": "N to 1 Si", "the_last_copy's_wavenumbers_cm-1": "158 188 297 499 617 794 1495 3342 3431", "structure_Å": "N 5.66 7.90 1.93; H 4.93 8.46 2.39; H 6.49 7.92 2.52; N 10.32 1.99 1.92; H 9.49 1.95 2.53; H 11.06 1.45 2.38; N 7.08 3.29 1.24; H 6.66 2.80 2.05; H 7.91 3.79 1.57; N -0.91 8.94 1.24; H -1.32 8.45 2.05; H -0.08 9.44 1.57; N -3.22 10.68 1.22; H -3.57 10.11 1.99; H -2.95 11.63 1.56; N 4.77 5.04 1.22; H 4.41 4.46 1.99; H 5.03 5.99 1.56; N 1.67 2.25 1.93; H 0.94 2.81 2.39; H 2.50 2.27 2.52; N 8.89 6.59 1.24; H 9.31 7.08 2.05; H 8.06 6.08 1.57; N -0.78 4.85 1.22; H -0.42 5.42 1.99; H -1.04 3.90 1.56; N 3.21 10.49 1.22; H 3.57 11.07 1.99; H 2.95 9.55 1.56; N 4.90 0.94 1.24; H 5.31 1.43 2.05; H 4.07 0.44 1.57; N 2.33 7.64 1.92; H 1.51 7.59 2.53; H 3.08 7.10 2.38"}}, {"copies": 14, "per_nm²": 10.3, "each_further_copy_eV": {"rev-vdW-DF2": 0.1, "r²SCAN+rVV10": 0.14, "optB88-vdW": 0.09, "RPBE": 0.87, "range": "0.78 eV, 260% of their mean size (0.05 eV without RPBE)", "signs": "agree"}, "mean_of_all_copies_eV": {"rev-vdW-DF2": -0.47, "r²SCAN+rVV10": -0.49, "optB88-vdW": -0.51, "RPBE": 0.06}, "in_rev-vdW-DF2": {"copies_by_their_bonds": {"N to 1 Mo and 1 Si": 7, "N to 1 Si": 4, "N to 2 Mo": 2, "N to 1 Mo": 1}, "bonds_to_the_slab_Å": {"N–Mo": "2.08 to 2.36", "N–Si": "1.79 to 1.87"}, "to_the_nearest_other_copy_Å": "2.83 to 2.95", "mean_bader_charge_e": -0.7, "work_function_eV": 2.34, "largest_move_of_a_slab_atom_Å": 0.45, "the_last_copy_is_bonded": "N to 2 Mo", "the_last_copy's_wavenumbers_cm-1": "323 393 498 752 788 822 1556 3271 3330", "structure_Å": "N 8.87 6.64 1.26; H 8.07 6.10 1.61; H 9.28 7.15 2.05; N 1.51 2.17 1.86; H 2.25 1.86 2.49; H 0.79 2.71 2.34; N 7.15 3.26 1.24; H 6.57 2.76 1.93; H 7.94 3.74 1.67; N 2.29 7.80 1.87; H 3.07 7.36 2.37; H 1.46 7.83 2.47; N -3.16 10.64 1.24; H -2.94 11.60 1.57; H -3.50 10.07 2.02; N 5.94 10.61 1.24; H 6.06 9.80 1.86; H 5.83 11.43 1.85; N -0.85 8.99 1.24; H -1.23 8.50 2.06; H -0.08 9.59 1.55; N 4.92 5.00 1.21; H 4.65 4.41 2.00; H 5.16 5.96 1.53; N 4.53 1.97 1.62; H 5.02 1.27 2.19; H 3.92 2.51 2.24; N 5.70 7.80 1.87; H 6.52 7.72 2.47; H 4.93 8.23 2.38; N 2.99 10.67 1.30; H 3.32 11.30 2.03; H 2.75 9.72 1.66; N -0.87 4.91 1.25; H -0.53 5.47 2.04; H -1.16 3.96 1.58; N 10.24 2.13 1.87; H 9.40 2.18 2.46; H 11.01 1.69 2.38; N 2.04 4.95 1.24; H 2.17 4.13 1.85; H 1.94 5.76 1.86"}}, {"copies": 16, "per_nm²": 11.8, "mean_of_all_copies_eV": {"rev-vdW-DF2": -0.37, "r²SCAN+rVV10": -0.4, "optB88-vdW": -0.41, "RPBE": 0.17}, "in_rev-vdW-DF2": {"copies_by_their_bonds": {"N to 1 Mo and 1 Si": 8, "N to 1 Si": 5, "N to 2 Mo": 2, "N to 1 Mo": 1}, "bonds_to_the_slab_Å": {"N–Mo": "2.08 to 2.36", "N–Si": "1.79 to 1.89"}, "to_the_nearest_other_copy_Å": "2.53 to 2.93", "mean_bader_charge_e": -0.7, "work_function_eV": 2.37, "largest_move_of_a_slab_atom_Å": 1.32, "the_last_copy_is_bonded": "N to 2 Mo", "the_last_copy's_wavenumbers_cm-1": "340 409 501 786 841 900 1565 3136 3303", "structure_Å": "N 8.66 6.26 1.20; H 7.85 5.65 1.06; H 8.73 6.61 2.16; N 1.65 2.42 1.88; H 2.12 1.69 2.43; H 0.68 2.54 2.19; N 7.08 3.21 1.24; H 6.46 2.69 1.88; H 7.82 3.70 1.74; N 2.34 7.84 1.86; H 3.06 7.34 2.38; H 1.51 7.99 2.44; N -3.32 10.95 1.30; H -2.72 11.77 1.17; H -3.88 11.07 2.15; N -2.71 8.71 2.79; H -2.32 9.37 3.46; H -3.66 8.49 3.11; N 5.93 10.51 1.20; H 6.07 9.69 1.81; H 5.81 11.33 1.80; N -0.86 9.68 1.00; H -0.32 9.49 1.85; H -0.66 10.66 0.74; N 4.85 4.94 1.22; H 4.55 4.33 1.99; H 5.08 5.89 1.57; N 4.49 1.85 1.60; H 5.01 1.17 2.16; H 3.86 2.36 2.22; N 5.63 7.73 1.86; H 6.44 7.57 2.46; H 4.89 8.20 2.37; N 3.01 10.71 1.28; H 3.36 11.36 1.99; H 2.80 9.78 1.67; N -0.89 4.53 1.16; H -0.53 4.74 2.10; H -1.31 3.59 1.20; N 10.08 1.91 1.87; H 9.27 2.22 2.40; H 10.87 1.70 2.48; N -0.76 7.04 1.43; H 0.03 6.60 1.89; H -1.32 7.54 2.14; N 1.95 5.04 1.19; H 2.05 4.22 1.81; H 1.86 5.86 1.79"}}, {"copies": 20, "per_nm²": 14.8, "mean_of_all_copies_eV": {"rev-vdW-DF2": -0.11, "r²SCAN+rVV10": -0.14, "optB88-vdW": -0.17, "RPBE": 0.46}, "in_rev-vdW-DF2": {"copies_by_their_bonds": {"N to 1 Mo and 1 Si": 11, "N to 1 Si": 7, "H to 1 Mo; N to 2 Mo and 1 Si": 2}, "bonds_to_the_slab_Å": {"H–Mo": "2.04 to 2.10", "N–Mo": "2.25 to 2.35", "N–Si": "1.79 to 1.86"}, "to_the_nearest_other_copy_Å": "2.52 to 2.83", "mean_bader_charge_e": -0.77, "work_function_eV": 2.54, "largest_move_of_a_slab_atom_Å": 1.43, "the_last_copy_is_bonded": "N to 1 Mo and 1 Si", "the_last_copy's_wavenumbers_cm-1": "242 369 600 651 868 958 1495 3032 3249", "structure_Å": "N 2.43 9.67 0.70; H 1.89 9.28 1.51; H 3.39 9.29 0.81; N 1.34 7.87 2.69; H 1.99 7.48 3.39; H 0.45 8.08 3.14; N 5.76 8.23 1.92; H 6.22 7.42 2.36; H 4.83 8.31 2.33; N 0.92 5.23 1.57; H 0.13 5.17 2.23; H 1.70 4.68 1.97; N 4.57 2.88 1.51; H 3.81 3.51 1.76; H 4.51 2.16 2.24; N 5.04 10.95 1.53; H 4.23 10.70 2.10; H 5.81 10.36 1.89; N 1.80 2.52 1.92; H 2.20 1.67 2.30; H 0.89 2.66 2.37; N 6.92 4.08 2.71; H 6.29 4.36 3.47; H 7.57 3.37 3.07; N 8.45 5.77 0.55; H 8.24 4.70 0.41; H 7.84 5.90 1.37; N -1.69 6.02 2.59; H -2.43 5.51 3.10; H -1.42 6.87 3.10; N -1.25 9.28 2.92; H -0.38 9.80 3.07; H -1.95 9.65 3.57; N 4.41 0.19 0.81; H 3.93 -0.72 0.61; H 4.25 0.35 1.82; N 8.57 8.30 1.57; H 7.81 8.88 1.92; H 8.69 7.51 2.21; N 10.59 4.24 0.57; H 9.68 3.64 0.46; H 11.07 3.73 1.31; N 6.77 1.15 1.57; H 6.06 1.62 2.13; H 7.48 0.94 2.27; N -2.68 10.65 0.93; H -2.06 11.42 0.62; H -3.04 10.96 1.85; N 9.36 2.07 2.83; H 9.57 3.06 2.93; H 9.88 1.56 3.54; N 11.12 0.97 0.95; H 11.74 1.74 0.62; H 11.49 0.71 1.88; N 2.96 6.58 0.97; H 3.30 6.29 1.90; H 3.58 7.35 0.67; N 5.27 5.22 0.89; H 5.85 6.02 0.56; H 4.93 5.54 1.81"}}, {"copies": 21, "per_nm²": 15.5, "mean_of_all_copies_eV": {"rev-vdW-DF2": -0.05, "r²SCAN+rVV10": -0.07, "optB88-vdW": -0.09, "RPBE": 0.54}, "in_rev-vdW-DF2": {"copies_by_their_bonds": {"N to 1 Si": 8, "N to 1 Mo and 1 Si": 8, "H to 1 Mo; N to 2 Mo and 1 Si": 3, "H to 1 Mo; N to 3 Mo": 1, "N to 1 Mo": 1}, "bonds_to_the_slab_Å": {"H–Mo": "2.00 to 2.08", "N–Mo": "2.14 to 2.32", "N–Si": "1.79 to 1.96"}, "to_the_nearest_other_copy_Å": "2.42 to 2.93", "mean_bader_charge_e": -0.73, "work_function_eV": 2.43, "largest_move_of_a_slab_atom_Å": 1.46, "the_last_copy_is_bonded": "N to 1 Mo and 1 Si", "the_last_copy's_wavenumbers_cm-1": "404 493 559 906 986 1245 1461 2318 3239", "structure_Å": "N 5.21 7.94 1.91; H 4.40 8.54 2.08; H 5.74 7.93 2.79; N 3.33 8.82 0.12; H 2.64 8.88 0.89; H 3.85 7.93 0.32; N 7.14 3.20 1.36; H 7.29 2.59 2.16; H 7.87 3.94 1.40; N 1.45 7.77 2.77; H 1.56 8.79 2.73; H 2.05 7.38 3.50; N 4.78 2.12 1.70; H 5.45 1.44 2.05; H 3.92 2.09 2.26; N -0.49 9.79 0.59; H 0.33 9.57 1.17; H -0.39 10.84 0.46; N 2.98 6.09 1.27; H 2.97 5.39 2.03; H 3.71 6.74 1.59; N 7.67 7.46 1.46; H 7.34 6.52 1.69; H 8.11 7.87 2.29; N 0.62 2.78 0.48; H 0.42 1.74 0.29; H -0.06 2.92 1.25; N 1.32 -0.18 0.78; H 0.85 0.29 1.56; H 2.14 0.46 0.60; N 9.58 5.04 1.80; H 9.96 4.16 2.15; H 8.94 5.47 2.47; N -2.57 9.54 2.86; H -2.10 8.95 3.55; H -2.68 10.48 3.24; N 5.61 5.40 0.52; H 6.64 5.40 0.17; H 5.45 6.20 1.16; N 4.98 4.47 2.89; H 5.25 5.43 3.11; H 5.18 3.87 3.70; N 2.31 3.17 2.37; H 1.57 2.69 2.89; H 3.01 3.60 2.97; N -1.17 7.74 1.66; H -0.48 7.86 2.42; H -1.73 6.92 1.91; N 0.51 5.33 1.59; H -0.43 5.42 2.00; H 1.06 4.64 2.14; N 10.26 1.92 1.79; H 10.58 1.10 2.32; H 9.44 2.27 2.30; N 4.48 10.89 1.72; H 4.20 11.80 2.08; H 4.03 10.19 2.31; N 5.66 -0.52 1.83; H 4.79 -0.28 2.31; H 6.43 -0.39 2.47; N 6.92 10.10 1.41; H 7.62 9.94 2.16; H 6.00 10.54 1.78"}}, {"copies": 24, "per_nm²": 17.7, "mean_of_all_copies_eV": {"rev-vdW-DF2": 0.29, "r²SCAN+rVV10": 0.28, "optB88-vdW": 0.26, "RPBE": 0.91}, "in_rev-vdW-DF2": {"copies_by_their_bonds": {"N to 1 Si": 8, "N to 1 Mo and 1 Si": 8, "N to 1 Mo": 4, "H to 1 Mo; N to 2 Mo and 1 Si": 4}, "bonds_to_the_slab_Å": {"H–Mo": "1.98", "N–Mo": "2.18 to 2.30", "N–Si": "1.80 to 1.86"}, "to_the_nearest_other_copy_Å": "2.48 to 2.56", "mean_bader_charge_e": -0.7, "work_function_eV": 2.71, "largest_move_of_a_slab_atom_Å": 1.39, "the_last_copy_is_bonded": "N to 1 Si", "the_last_copy's_wavenumbers_cm-1": "168 281 386 491 554 829 1546 3417 3510", "structure_Å": "N 10.53 1.91 1.75; H 11.16 1.12 2.06; H 9.88 2.15 2.49; N -1.45 10.38 1.75; H -0.82 9.60 2.06; H -2.10 10.61 2.49; N 2.54 7.56 1.75; H 3.17 6.77 2.06; H 1.90 7.80 2.49; N 6.54 4.73 1.75; H 7.16 3.94 2.06; H 5.89 4.98 2.49; N 5.25 2.14 1.68; H 4.52 2.17 2.41; H 5.92 2.87 1.95; N 5.26 10.62 1.68; H 4.53 10.64 2.41; H 5.92 11.34 1.95; N 9.25 7.80 1.68; H 8.52 7.83 2.41; H 9.93 8.51 1.95; N 1.26 4.97 1.68; H 0.54 5.00 2.41; H 1.94 5.69 1.95; N 2.85 1.76 0.97; H 2.21 1.07 0.53; H 3.17 1.26 1.79; N 2.86 10.23 0.97; H 2.21 9.55 0.54; H 3.17 9.73 1.80; N 6.85 7.41 0.98; H 6.21 6.72 0.55; H 7.17 6.91 1.80; N 10.84 4.59 0.97; H 10.20 3.90 0.54; H 11.16 4.09 1.80; N 7.97 2.62 1.62; H 8.14 1.85 2.27; H 8.78 3.25 1.71; N 7.98 11.10 1.62; H 8.13 10.33 2.28; H 8.79 11.72 1.71; N -0.01 8.27 1.62; H 0.15 7.49 2.27; H 0.79 8.89 1.70; N 3.98 5.45 1.62; H 4.14 4.67 2.27; H 4.79 6.07 1.70; N 8.67 5.69 0.49; H 8.87 4.69 0.18; H 7.88 5.53 1.16; N 0.69 2.87 0.49; H 0.88 1.87 0.18; H -0.11 2.71 1.16; N 0.69 11.34 0.49; H 0.88 10.34 0.18; H -0.11 11.18 1.16; N 4.68 8.52 0.49; H 4.88 7.52 0.18; H 3.89 8.35 1.16; N 6.62 0.40 3.00; H 6.30 1.09 3.68; H 6.65 -0.52 3.44; N 6.62 8.87 3.01; H 6.66 7.96 3.45; H 6.31 9.57 3.68; N -1.37 6.05 3.01; H -1.69 6.74 3.68; H -1.34 5.13 3.45; N 2.62 3.22 3.00; H 2.66 2.30 3.44; H 2.31 3.91 3.68"}}], "denser_layers": "With 25 copies PET-MAD's relaxations left no such layer: two copies came within bonding distance (31 starts); a copy rose out of contact with the slab (1 start). DFT didn't try that count. Beyond 21 in the cell further copies bind over 3.5 eV more weakly than a lone one in rev-vdW-DF2, so those rows are forced packings. A real layer may saturate well before that, or take up more by rebuilding the face further.", "lower_structures": ["In rev-vdW-DF2, with 21 in the cell, a start in which one of the slab's atoms left its site ended 0.49 eV a cell lower, so that layer is at best metastable.", "In rev-vdW-DF2, with 24 in the cell, a start in which two copies came within bonding distance ended 6.86 eV a cell lower, so that layer is at best metastable."], "whether_the_methods_agree_on_further_copies": {"margin_eV": 0.05, "on_each_member's_sign": {"agree": 5, "disagree": 1}, "on_each_pair's_order": {"agree": 13, "disagree": 0, "too_close_to_tell": 2}}, "doubts": ["Some of these results are doubtful; see the notes after them."], "notes_on_the_results": {"doubts": ["With 16, 20, 21, 24 in the cell, atoms of the slab move by up to 1.5 Å, which the listed structures don't show. So those energies include a lifting of atoms or a rebuilding of the face, which wasn't searched for itself. They can lie several eV a cell above the lowest, so no further copy's energy is listed between such a row and the next."]}, "run_times": ["a search for a fragment's layers with the learned potential PET-MAD (156 atoms): 9,562 s on 16 vCPUs (AMD EPYC).", "anneals by molecular dynamics, and relaxations with a learned potential, and not DFT, 10 runs (75 to 144 atoms): 24 to 135 s each on one shared H100.", "relaxations with a learned potential, and not DFT, 10 runs (75 to 144 atoms): 1 to 3 s each on one shared H100.", "rev-vdW-DF2 relaxation of a slab in our DFT code, 42 runs (72 to 144 atoms): 31 to 800 s each on 16 vCPUs (AMD EPYC, Intel Xeon).", "rev-vdW-DF2 single point on a slab in our DFT code, with a search for lower electronic states, 12 runs (72 to 144 atoms): 19 to 587 s each on 16 vCPUs (AMD EPYC).", "r²SCAN+rVV10 single point on a slab in our DFT code, with a search for lower electronic states, 11 runs (72 to 144 atoms): 95 to 247 s each on 16 vCPUs (AMD EPYC).", "optB88-vdW single point on a slab in our DFT code, with a search for lower electronic states, 11 runs (72 to 144 atoms): 30 to 96 s each on 16 vCPUs (AMD EPYC).", "RPBE single point on a slab in our DFT code, with a search for lower electronic states, 11 runs (72 to 144 atoms): 39 to 84 s each on 16 vCPUs (AMD EPYC).", "rev-vdW-DF2 force constants of an adsorbate by finite differences in our DFT code, 10 runs (75 to 144 atoms): 337 to 558 s each on 16 vCPUs (AMD EPYC)."]}